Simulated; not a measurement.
{"formula": "Mn2RhZn", "space_group": "F-43m", "property": "Bader charges", "method": {"name": "r²SCAN, with Bader's analysis of the density", "program": "our DFT code", "known_error": "In our tests on over 100 crystals, our DFT code's and VASP's mean charges of an element differed by 0.01 e in the median, and by about 0.3 e at most, in perchlorates, where our DFT code's match a calculation with all the electrons."}, "notes": ["Sites are numbered by element in the order of the structure's list, and are given only where an element's atoms differ by 0.05 e or more.", "A Bader charge is not an oxidation state: in a salt it's usually smaller, and in an alloy it also counts how the atoms share the space.", "Our own script averages the atoms' charges, and gives any maximum of the density on a bond between two like atoms of a non-metal or metalloid to those atoms.", "Electrons between the atoms, as in an electride, count as an atom's unless the density has a maximum there.", "The remaining notes are on the crystal's structure and ground state.", "r²SCAN can give a metal moments that are too large, or that the real one lacks, and can choose the wrong order.", "r²SCAN's large moments on Mn made several metals' volumes over 5% too large in our tests."], "caution": "The crystal's structure or ground state is in some doubt; see the notes after the results.", "structure": {"cell": {"a": 6.056}, "sites": [["Mn", "4a", 0, 0, 0], ["Mn", "4c", 0.25, 0.25, 0.25], ["Rh", "4b", 0.5, 0.5, 0.5], ["Zn", "4d", 0.75, 0.75, 0.75]], "relaxed_in": "r²SCAN", "starting_structure": "a calculated one from the Alexandria database"}, "values": {"mean_charges_e": {"Mn": 0.51, "Rh": -1.08, "Zn": 0.05}, "charges_of_unlike_sites_e": {"Mn1": 0.48, "Mn2": 0.55}, "mean_basin_volumes_Å3": {"Mn": 12.0, "Rh": 18.9, "Zn": 12.6}}, "ground_state": {"method": "r²SCAN", "program": "our DFT code", "energy_above_hull_meV_per_atom": 30, "magnetic_order": "antiferromagnetic"}, "notes_on_the_results": {"notes": ["The remaining notes are on the crystal's structure and ground state.", "In its magnetic order, a distortion strains the crystal by up to 1.2% and shifts atoms by up to 0.05 Å, which is averaged out in the structure that is given."]}, "run_times": {"this_property": ["Our DFT code, r²SCAN single point with Bader charges (8 atoms, 864 k-points, spin-polarised): 70 s on 4 vCPUs (AMD EPYC)."]}}